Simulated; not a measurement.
{"material": "amorphous B₇₇C₁₂Si₆N₅ at 1.938 g/cm³", "family": "covalent amorphous films", "design": {"base": "B", "second": "C", "second_percent": 12, "third": "N", "third_percent": 5, "fourth": "Si", "fourth_percent": 6, "packing": 74}, "nominal_atomic_percent": {"B": 77.0, "C": 12.0, "N": 5.0, "Si": 6.0}, "method": "One cell of this glass, which learned potentials quenched from the melt and DFT then relaxed. One cell's values scatter about the glass's. Springs hindered gas molecules from forming while it was hot, and where there is Si they also hinder any O from bonding to C or H. The density is an input. So fast a quench leaves far more dangling bonds than a real film has, and the composition may really crystallise or unmix. VASP then calculated the cells in r²SCAN+rVV10 at one k-point, without spin. A learned potential proposes how the ions follow a strain or a field, and directions in which it slides are pinned. That can leave one cell's modulus a fifth too high. The moduli are Voigt's averages, an upper bound. Neighbours are counted within 0.4 Å of the sum of their covalent radii but not across four-membered rings, and their means are over the atoms other than hydrogen. The mean bond length averages each kind of bond's median, and leaves out bonds to hydrogen. The formation energy is from the elements' crystals and molecules, with no correction. The electrons' responses are plain r²SCAN's. The spectrum is of independent electrons on a finer mesh, with the empty bands raised by HSE06's shift. The index is at 633 nm, from ε∞ in a finite field, with that spectrum's dispersion.", "check_against_measurements": {"summary": "Against measurements on deposited films, at their measured densities, this method's mean error, and its root-mean-square error in a change, were: Young's modulus 15% high and 31% (9 cases, and 4 with no value); index 31% high and 76% (10 cases, and 7 with no value); dielectric constant κ 4% low and 23% (13 cases, and 1 with no value). Over amorphous materials of all sorts, they were 1% high and 2% for 50 bond lengths, and 1% high and 13% for 53 coordination numbers. The index did no better than predicting no change. No formation energy or thermal conductivity was compared.", "properties": {"Young's modulus": {"bar": "missed, with an error in a change of 31%, against a bar of 22% and 143% for predicting no change", "least_change_taken_as_resolved": "37%"}, "dielectric constant κ": {"bar": "missed, with an error in a change of 23%, against a bar of 15% and 40% for predicting no change", "least_change_taken_as_resolved": "27%"}, "mean bond length": {"bar": "missed, with an error in a change of 2.7% among films, against a bar of 2% and 22% for predicting no change", "least_change_taken_as_resolved": "4%"}, "mean coordination number": {"bar": "missed, with an error in a change of 13% (15% among films), against a bar of 10% and 69% for predicting no change", "least_change_taken_as_resolved": "17%"}}, "failed": {"refractive index": "an error in a change of 76%, against a bar of 3.5% and 18% for predicting no change"}}, "atoms_in_the_cell": {"B": 77, "C": 12, "N": 5, "Si": 6}, "density_g_per_cm3": 1.938, "youngs_modulus_gpa": 203.648, "mean_coordination": 4.98, "mean_bond_length_angstrom": 1.772, "formation_energy_ev_per_atom": 0.202, "pressure_gpa": -8.716, "bulk_modulus_gpa": 97.325, "shear_modulus_gpa": 88.446, "failures": [], "structure_from_the_learned_potential": {"cubic_cell_side_angstrom": 10.135, "positions_angstrom": {"B": [[4.972, 3.238, 8.025], [7.93, 0.875, 5.726], [5.801, 6.059, 6.171], [1.729, 2.915, 8.637], [2.589, 1.607, 7.953], [6.38, 6.697, 4.631], [10.061, 4.2, 5.344], [4.026, 4.537, 8.788], [3.873, 2.375, 6.912], [2.973, 6.917, 5.938], [5.906, 7.903, 6.018], [4.255, 1.676, 8.523], [7.029, 5.347, 7.259], [8.333, 9.093, 8.119], [4.621, 0.941, 6.306], [0.11, 1.1, 3.608], [9.024, 6.782, 5.763], [0.723, 9.923, 2.521], [6.733, 3.1, 8.013], [8.084, 2.089, 7.074], [7.041, 6.058, 8.909], [9.21, 1.427, 8.442], [4.062, 8.452, 5.827], [4.443, 2.988, 9.778], [9.713, 2.834, 7.287], [1.585, 4.43, 1.108], [8.563, 4.526, 4.392], [1.249, 5.818, 7.838], [5.471, 0.544, 8.173], [2.359, 4.516, 8.114], [8.018, 6.146, 4.612], [0.347, 7.832, 6.227], [0.504, 8.821, 4.868], [0.966, 2.904, 1.841], [6.365, 0.41, 6.45], [1.721, 1.529, 0.94], [0.758, 10.053, 6.119], [8.758, 3.234, 3.3], [7.445, 1.563, 8.624], [6.011, 3.355, 2.272], [2.125, 8.9, 3.97], [10.071, 9.333, 7.379], [8.593, 5.1, 6.038], [0.324, 6.502, 0.069], [8.835, 8.104, 6.856], [3.694, 4.156, 6.994], [4.517, 7.075, 6.855], [9.36, 4.405, 8.584], [10.006, 2.913, 9.058], [1.859, 0.855, 3.656], [7.188, 2.96, 9.743], [0.855, 1.484, 5.176], [1.157, 3.025, 0.133], [2.489, 1.894, 2.507], [0.297, 5.826, 5.819], [2.192, 0.111, 5.172], [6.494, 1.607, 1.297], [7.218, 8.996, 6.702], [4.102, 5.509, 5.941], [0.706, 8.382, 3.218], [6.402, 0.976, 4.788], [9.497, 9.515, 3.63], [5.626, 4.253, 3.876], [9.744, 5.817, 4.159], [3.492, 6.202, 4.246], [7.589, 4.463, 8.831], [8.181, 3.939, 7.288], [2.145, 3.118, 6.942], [10.129, 9.319, 10.033], [9.534, 0.377, 5.125], [2.56, 4.272, 2.575], [2.804, 2.006, 9.729], [5.925, 2.363, 3.978], [2.36, 0.249, 6.992], [6.84, 9.951, 8.213], [7.163, 3.618, 3.526], [2.72, 3.857, 9.826]], "C": [[4.756, 3.094, 3.302], [10.081, 5.816, 8.749], [5.886, 2.822, 0.685], [3.454, 3.015, 2.826], [3.356, 7.854, 4.436], [9.601, 9.997, 8.666], [9.765, 2.359, 2.611], [0.72, 2.918, 6.038], [5.143, 5.572, 4.605], [8.618, 2.126, 9.808], [1.462, 6.742, 6.568], [3.543, 9.918, 6.145]], "N": [[2.519, 5.559, 3.303], [0.482, 0.229, 1.038], [9.91, 7.89, 0.0], [7.442, 0.731, 1.804], [0.884, 5.789, 1.158]], "Si": [[7.461, 9.992, 3.395], [8.723, 7.139, 8.913], [9.097, 1.312, 1.249], [5.34, 8.38, 4.082], [5.112, 6.228, 8.585], [0.982, 6.418, 2.811]]}}, "structure_relaxed_by_dft": {"cubic_cell_side_angstrom": 10.135, "positions_angstrom": {"B": [[4.972, 3.216, 8.012], [7.982, 0.994, 5.719], [5.787, 6.063, 6.232], [1.735, 2.927, 8.636], [2.554, 1.598, 7.938], [6.37, 6.642, 4.687], [10.059, 4.231, 5.383], [4.045, 4.526, 8.786], [3.871, 2.367, 6.897], [2.937, 6.898, 5.988], [5.86, 7.881, 5.993], [4.221, 1.665, 8.523], [7.073, 5.465, 7.286], [8.319, 9.139, 8.088], [4.62, 0.946, 6.297], [0.117, 1.1, 3.588], [9.004, 6.818, 5.746], [0.716, 9.923, 2.525], [6.707, 3.075, 8.016], [8.115, 2.15, 7.083], [7.081, 6.095, 8.903], [9.209, 1.449, 8.432], [4.032, 8.44, 5.841], [4.44, 2.957, 9.775], [9.769, 2.781, 7.273], [1.64, 4.437, 1.066], [8.512, 4.499, 4.454], [1.276, 5.78, 7.879], [5.374, 0.495, 8.104], [2.371, 4.489, 8.109], [8.001, 6.118, 4.643], [0.299, 7.733, 6.186], [0.413, 8.764, 4.848], [1.02, 2.943, 1.855], [6.315, 0.395, 6.415], [1.747, 1.54, 0.953], [0.776, 10.032, 6.095], [8.808, 3.292, 3.309], [7.435, 1.581, 8.591], [5.993, 3.345, 2.298], [2.059, 8.943, 4.012], [10.03, 9.374, 7.36], [8.626, 5.117, 6.131], [0.36, 6.515, 0.061], [8.837, 8.107, 6.913], [3.686, 4.133, 6.973], [4.499, 7.074, 6.886], [9.379, 4.407, 8.602], [10.074, 2.896, 9.017], [1.887, 0.796, 3.641], [7.167, 2.935, 9.725], [0.865, 1.505, 5.146], [1.202, 3.023, 0.152], [2.536, 1.864, 2.493], [0.26, 5.856, 5.842], [2.231, 0.142, 5.187], [6.544, 1.59, 1.187], [7.131, 8.933, 6.782], [4.094, 5.474, 5.91], [0.657, 8.365, 3.217], [6.486, 0.983, 4.779], [9.472, 9.51, 3.621], [5.65, 4.245, 3.901], [9.755, 5.715, 4.119], [3.359, 6.22, 4.277], [7.499, 4.446, 8.866], [8.132, 3.969, 7.355], [2.15, 3.112, 6.932], [10.105, 9.338, 10.037], [9.552, 0.392, 5.127], [2.587, 4.278, 2.566], [2.816, 1.99, 9.715], [5.953, 2.393, 3.991], [2.305, 0.235, 6.967], [6.824, 10.05, 8.155], [7.174, 3.61, 3.538], [2.749, 3.853, 9.818]], "C": [[4.764, 3.087, 3.314], [10.087, 5.782, 8.784], [5.83, 2.79, 0.71], [3.44, 3.04, 2.798], [3.29, 7.848, 4.457], [9.577, 10.019, 8.679], [9.806, 2.404, 2.621], [0.727, 2.934, 6.031], [5.197, 5.53, 4.685], [8.707, 2.258, 9.791], [1.456, 6.728, 6.637], [3.554, 9.916, 6.164]], "N": [[2.489, 5.558, 3.319], [0.474, 0.237, 1.035], [9.904, 7.9, 10.105], [7.507, 0.755, 1.731], [0.968, 5.82, 1.122]], "Si": [[7.487, 10.05, 3.363], [8.76, 7.133, 8.869], [9.149, 1.394, 1.232], [5.203, 8.21, 3.965], [5.126, 6.213, 8.583], [0.943, 6.402, 2.791]]}}, "run_times": ["melt and quenches on learned NEPs in LAMMPS, and an anneal on PET-MAD-S 1.6, 6 runs (100 atoms): 3,881 to 5,581 s each on 4 vCPUs (AMD EPYC).", "r²SCAN+rVV10 relaxation in VASP, 6 runs (100 atoms): 501 to 1,815 s each on 16 vCPUs (AMD EPYC).", "r²SCAN response to a field in VASP, with no result: 1,726 s on 16 vCPUs (Intel Xeon).", "r²SCAN+rVV10 elastic constants in VASP, 6 runs (100 atoms): 694 to 1,519 s each on 16 vCPUs (AMD EPYC).", "HSE06 levels in VASP, 4 runs (100 atoms): 42 to 79 s each on 16 vCPUs (AMD EPYC, Intel Xeon).", "r²SCAN optical spectrum in VASP, 4 runs (100 atoms): 224 to 324 s each on 16 vCPUs (AMD EPYC, Intel Xeon).", "r²SCAN response to a field in VASP, 3 runs (100 atoms): 708 to 1,496 s each on 16 vCPUs (AMD EPYC, Intel Xeon).", "r²SCAN+rVV10 force constants in VASP, 3 runs (100 atoms): 549 to 663 s each on 16 vCPUs (AMD EPYC, Intel Xeon).", "r²SCAN response to a field in VASP (again, by damped steps, as the Born charges had missed their sum rule) (100 atoms): 7,064 s on 16 vCPUs (AMD EPYC)."]}